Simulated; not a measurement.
{"formula": "YNbO2(SeO3)2", "space_group": "Cmce", "property": "Bader charges", "method": {"name": "r²SCAN, with Bader's analysis of the density", "program": "our DFT code", "known_error": "In our tests on over 100 crystals, our DFT code's and VASP's mean charges of an element differed by 0.01 e in the median, and by about 0.3 e at most, in perchlorates, where our DFT code's match a calculation with all the electrons."}, "notes": ["Sites are numbered by element in the order of the structure's list, and are given only where an element's atoms differ by 0.05 e or more.", "A Bader charge is not an oxidation state: in a salt it's usually smaller, and in an alloy it also counts how the atoms share the space.", "Our own script averages the atoms' charges, and gives any maximum of the density on a bond between two like atoms of a non-metal or metalloid to those atoms.", "The remaining notes are on the crystal's structure and ground state.", "The gap in r²SCAN is typically 20 to 30% too narrow, by our tests."], "structure": {"cell": {"a": 7.582, "b": 7.964, "c": 21.573}, "sites": [["Y", "8d", 0.246, 0, 0], ["Nb", "8e", 0.25, -0.0016, 0.25], ["Se", "8f", 0, 0.147, 0.1326], ["Se", "8f", 0, 0.1851, 0.4026], ["O", "8e", 0.25, 0.2729, 0.25], ["O", "8f", 0, 0.0138, 0.5655], ["O", "8f", 0, 0.0241, 0.2713], ["O", "8f", 0, 0.0753, 0.0581], ["O", "16g", 0.1759, 0.0295, 0.1581], ["O", "16g", 0.1753, 0.2469, 0.9459]], "relaxed_in": "r²SCAN", "starting_structure": "a calculated one from the Materials Cloud three-dimensional crystals database, as copied in the data set Massive Atomic Diversity"}, "values": {"mean_charges_e": {"Y": 2.34, "Nb": 2.88, "Se": 2.14, "O": -1.19}, "charges_of_unlike_sites_e": {"O1": -1.12, "O2": -1.22, "O3": -1.18, "O4": -1.23, "O5": -1.15, "O6": -1.22}, "mean_basin_volumes_Å3": {"Y": 12.0, "Nb": 9.3, "Se": 14.6, "O": 14.0}}, "ground_state": {"method": "r²SCAN", "program": "our DFT code", "energy_above_hull_meV_per_atom": 0, "magnetic_order": "none"}, "run_times": {"this_property": ["Our DFT code, r²SCAN single point with Bader charges (48 atoms, 64 k-points): 37 s on 16 vCPUs (AMD EPYC)."]}}